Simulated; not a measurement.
{"formula": "NdIr2Si2", "space_group": "I4/mmm", "property": "plasma frequency and Fermi velocity", "method": {"name": "r²SCAN", "program": "Our DFT code and BoltzTraP2 26.3.1", "known_error": "In our tests on 28 metals, its plasma frequencies missed the measured ones by 13% in the median and were mostly too high, most of all in the magnets Fe and FeSn, at 1.7 and 2.6 times the measured."}, "notes": ["BoltzTraP2 interpolated the bands from 264 irreducible k-points. The sums over the Fermi surface are at 300 K, without spin–orbit coupling. The plasma frequency is Drude's, unscreened. All electrons are taken to have one mean free path λ, which isn't calculated. Correlations that make electrons heavier are left out.", "The remaining notes are on the crystal's structure and ground state.", "Nd is calculated as trivalent, with its 4f electrons held in the core, so their moment and levels are left out. Its PAW file is pslibrary's, regenerated with an added f projector that was set by agreement with VASP.", "The ground state's values with spin–orbit coupling are our DFT code's without it, plus the changes that VASP finds in r²SCAN, since our DFT code can't add it with our PAW files that hold 4f electrons in the core."], "caution": "The crystal's structure or ground state is in some doubt; see the notes after the results.", "structure": {"cell": {"a": 4.099, "c": 10.158}, "sites": [["Nd", "2a", 0, 0, 0], ["Ir", "4d", 0, 0.5, 0.25], ["Si", "4e", 0, 0, 0.3742]], "relaxed_in": "r²SCAN", "starting_structure": "a calculated one from the Materials Project"}, "values": {"plasma_frequency_eV": 4.41, "rms_fermi_velocity_1e5_m_per_s": 5.45, "resistivity_times_mean_free_path_1e-16_ohm_m2": 16.4, "lowest_plasma_frequency_eV": 3.76, "highest_plasma_frequency_eV": 5.5, "resistivity_times_mean_free_path_along_best_axis_1e-16_ohm_m2": 11.7, "resistivity_times_mean_free_path_along_worst_axis_1e-16_ohm_m2": 20.7}, "ground_state": {"method": "r²SCAN", "program": "our DFT code", "energy_above_hull_meV_per_atom": 0, "magnetic_order_without_4f_moments": "none"}, "notes_on_the_results": {"notes": ["The plasma frequency is 3.76 eV in the ab plane and 5.50 along c, with a root mean square of 4.41. On their own k-mesh, these sums have 0.43 states per eV and atom at the Fermi level.", "The resistivity times λ is 20.7 × 10⁻¹⁶ Ω m² in the ab plane and 11.7 along c, with a harmonic mean of 16.4.", "The remaining notes are on the crystal's structure and ground state.", "Learned potentials relaxed some other structures of this formula and put them higher, and DFT didn't calculate them, so one may still be lower."]}, "run_times": {"this_property": ["Our DFT code, r²SCAN single point with band energies, 3 runs (5 atoms, 512 k-points): from 11 s (bands at 89 k-points) to 14 s (bands at 264 k-points) on 4 vCPUs (AMD EPYC), summing to 36 s.", "BoltzTraP2, band interpolation and Boltzmann transport, 2 runs (5 atoms, 5 bands): 10 s (89 irreducible k-points) and 12 s (264 irreducible k-points) on 4 vCPUs (AMD EPYC).", "Together these used 3.9 vCPU-minutes."]}}